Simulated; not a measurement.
{"formula": "Cs2MnF5", "space_group": "P4/mmm", "property": "Bader charges", "method": {"name": "r²SCAN+U (U = 1.7 eV on Mn), with Bader's analysis of the density", "program": "our DFT code", "known_error": "In our tests on over 100 crystals, our DFT code's and VASP's mean charges of an element differed by 0.01 e in the median, and by about 0.3 e at most, in perchlorates, where our DFT code's match a calculation with all the electrons."}, "notes": ["Sites are numbered by element in the order of the structure's list, and are given only where an element's atoms differ by 0.05 e or more.", "A Bader charge is not an oxidation state: in a salt it's usually smaller, and in an alloy it also counts how the atoms share the space.", "Our own script averages the atoms' charges, and gives any maximum of the density on a bond between two like atoms of a non-metal or metalloid to those atoms.", "The remaining notes are on the crystal's structure and ground state.", "In our tests on five chlorides and bromides, the gap in r²SCAN with a U was up to 1.5 eV too narrow. We have tested no fluoride, whose gap may be several eV too narrow.", "r²SCAN+U can choose the wrong magnetic order, or give one to a crystal that really has none."], "values": {"mean_charges_e": {"Cs": 0.93, "Mn": 2.02, "F": -0.78}, "charges_of_unlike_sites_e": {"F1": -0.83, "F2": -0.76}, "mean_basin_volumes_Å3": {"Cs": 34.8, "Mn": 7.5, "F": 15.5}}, "structure": {"cell": {"a": 6.382, "c": 4.268}, "sites": [["Cs", "2e", 0, 0.5, 0.5], ["Mn", "1a", 0, 0, 0], ["F", "1b", 0, 0, 0.5], ["F", "4j", 0.2068, 0.2068, 0]], "relaxed_in": "r²SCAN+U (U = 1.7 eV on Mn)", "starting_structure": "a calculated one from the Materials Project"}, "ground_state": {"method": "r²SCAN+U", "program": "our DFT code", "energy_above_hull_meV_per_atom": 0, "magnetic_order": "antiferromagnetic"}, "notes_on_the_results": {"notes": ["The basins leave out 11% of the cell, where the density is under 0.001 electrons per bohr³.", "The remaining notes are on the crystal's structure and ground state.", "An estimate puts this formula's other structure higher. It rests on a stored DFT result in our DFT code's r²SCAN+U+rVV10, shifted by a fit to the scale of our DFT code's r²SCAN+U. Only the shift depends on a structure that a learned potential relaxed."]}, "run_times": {"this_property": ["Our DFT code, r²SCAN+U single point with Bader charges (16 atoms, 5×5×5 k-mesh, spin-polarised): 22 s on 4 vCPUs (AMD EPYC)."]}}